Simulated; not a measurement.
{"formula": "CaZrO3", "space_group": "Pbam", "property": "elastic stiffness", "method": {"name": "r²SCAN, from the stresses under strains of about 1% with the atoms relaxed, at 0 K", "program": "dft", "known_error": "In our tests of r²SCAN on semiconductors and insulators without moments, the bulk modulus was typically 6% from the measured one (167 crystals), and the shear modulus 4%, mostly too high (57)."}, "notes": ["The constants are the independent ones, in Voigt's notation, with x along a and y in the plane of a and b.", "The first three moduli are a polycrystal's, as Hill's means of Reuss's and Voigt's bounds, and they give the sound speeds and the Debye temperature. The hydrostatic bulk modulus is a single crystal's, in the limit of zero pressure. The minimum conductivity is Cahill's estimate of what vibrations alone would carry in the same solid fully disordered, at high temperature, and isn't the crystal's.", "An elastically stable crystal can still have unstable vibrations.", "The remaining notes are on the crystal's structure and ground state.", "The gap in r²SCAN is typically 20 to 30% too narrow, by our tests."], "values": {"bulk_modulus_GPa": 163, "shear_modulus_GPa": 90.0, "young_modulus_GPa": 228, "poisson_ratio": 0.27, "elastically_stable": true, "elastic_constants_GPa": {"C11": 283, "C12": 112, "C13": 75.0, "C22": 314, "C23": 103, "C33": 294, "C44": 76.6, "C55": 83.9, "C66": 92.4}, "density_g_per_cm3": 4.55, "hydrostatic_bulk_modulus_GPa": 162, "bulk_modulus_bounds_GPa": [162, 163], "shear_modulus_bounds_GPa": [89.4, 90.7], "universal_anisotropy_index": 0.08, "bulk_over_shear_modulus": 1.81, "young_moduli_along_x_y_z_GPa": [238, 250, 254], "linear_compressibilities_along_x_y_z_per_TPa": [2.3, 1.63, 2.24], "longitudinal_sound_speed_km_per_s": 7.88, "transverse_sound_speed_km_per_s": 4.45, "mean_sound_speed_km_per_s": 4.95, "debye_temperature_K": 625, "minimum_lattice_thermal_conductivity_W_per_m_K": 1.7}, "measured": ["Measured on CaZrO3 (Pnma): Young's modulus 180 GPa (ceramic).", "Measured on CaZrO3 (Pnma): bulk modulus 154 GPa.", "Measured on CaZrO3 (perovskite type, Pnma): density 4.621 g/cm³ (X-ray cell volume)."], "structure": {"cell": {"a": 5.755, "b": 11.332, "c": 8.026}, "sites": [["Ca", "4g", 0.2119, 0.1371, 0], ["Ca", "4h", 0.2447, 0.1119, 0.5], ["Zr", "8i", 0.2421, 0.3746, 0.2502], ["O", "4e", 0, 0, 0.3108], ["O", "4f", 0, 0.5, 0.32], ["O", "4g", 0.2316, 0.932, 0], ["O", "4h", 0.2462, 0.8166, 0.5], ["O", "8i", 0.0233, 0.7413, 0.1851]], "relaxed_in": "r²SCAN", "starting_structure": "a calculated one from the Alexandria database"}, "ground_state": {"method": "r²SCAN", "program": "dft", "energy_above_hull_meV_per_atom": 27, "magnetic_order": "none"}, "notes_on_the_results": {"notes": ["The remaining notes are on the crystal's structure and ground state.", "The crystal lies 27 meV per atom above another structure of this formula, a measured one (COD 1532747) in space group Pnma."]}, "run_times": {"this_property": ["r²SCAN relaxation in a fixed cell for the elastic constants, 7 runs (40 atoms, 36 k-points): from 36 s (3 steps) to 63 s (4 steps) on 16 vCPUs (Intel Xeon), summing to 5.5 min."]}}